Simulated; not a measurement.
{"formula": "ZnSnSi2O6", "space_group": "C2/c", "property": "refractive index and optical absorption", "method": {"name": "r²SCAN by independent particles, moved to HSE06's gap, without excitons, local fields, phonons or spin–orbit coupling", "program": "dft", "known_error": "In our tests on 54 crystals with direct gaps over 1.2 eV, it missed the refractive index measured below the gap by 3% on average, while Abbe numbers were about a quarter too high, and absorption near the edge was often only half the measured."}, "notes": ["Coordinates of k are in the reciprocal axes of the conventional cell.", "The remaining notes are on the crystal's structure and ground state.", "The gap in r²SCAN is typically 20 to 30% too narrow, by our tests."], "caution": "The crystal's structure or ground state is in some doubt; see the notes after the results.", "values": {"refractive_index_at_long_wavelengths": 1.82, "electronic_permittivity": 3.33, "refractive_index_at_589_nm": 1.87, "refractive_index_at_589_nm_by_polarisation": {"along b": 1.82, "nearly perpendicular to the bc plane": 1.86, "at 10° from c": 1.93}, "birefringence_at_long_wavelengths": 0.093, "birefringence_at_589_nm": 0.11, "abbe_number": 25, "onset_of_direct_absorption_at_1_per_μm_eV": 4.36, "onset_above_band_gap_eV": 0.1, "onset_of_direct_absorption_at_10_per_μm_eV": 4.44, "direct_absorption_at_589_nm_per_μm": 0, "efficiency_of_an_ideal_solar_cell_0.5_μm_thick_by_direct_absorption_percent": 0.0}, "structure": {"cell": {"a": 10.815, "b": 9.629, "c": 5.437, "beta": 110.2}, "sites": [["Zn", "4e", 0, 0.2132, 0.25], ["Sn", "4e", 0, 0.6498, 0.25], ["Si", "8f", 0.2285, 0.0945, 0.7192], ["O", "8f", 0.0905, 0.1812, 0.6179], ["O", "8f", 0.1441, 0.3071, 0.167], ["O", "8f", 0.2277, -0.0084, 0.9586]], "relaxed_in": "r²SCAN", "starting_structure": "a calculated one from the Materials Project"}, "ground_state": {"method": "r²SCAN", "program": "dft", "energy_above_hull_meV_per_atom": 86, "magnetic_order": "none"}, "notes_on_the_results": {"notes": ["Every transition is moved up by 0.66 eV, which makes the least direct gap 4.35 eV, as in HSE06. The band gap in HSE06 is 4.25 eV, and without phonons nothing is absorbed between the two.", "The transition across r²SCAN's least direct gap, at a point near k = (0.74, 0, −0.03), is weak: its Kane energy 2|p|²/m is 0.14 eV, as a mean over polarisations. The first transition at that point whose mean Kane energy is 1 eV or more lies 0.31 eV higher. But absorption is strong just above that gap, so the transition across the least direct gap doesn't describe the edge.", "The polarisations' onsets lie close together: their spread, from where one reaches 1 per μm to where all do, is 0.07 eV.", "Up to 11 eV, the mean ε₂, smoothed by 0.1 eV, has peaks of 2.7 at 4.6 eV, 2.4 at 5.0 eV, 3.8 at 6.8 eV and 3.0 at 8.1 eV.", "The onsets share the error of HSE06's gap. In our tests on crystals other than halides to which it gave 4 to 6 eV, HSE06 missed 14 measured band gaps by 0.4 eV on average, nearly always too narrow, and 28 edges of absorption by as much, either way.", "The remaining notes are on the crystal's structure and ground state.", "The crystal's relaxation moved far from the starting structure."]}, "run_times": {"this_property": ["HSE06 single point with band energies (20 atoms, 24 k-points, bands at 5 k-points): 18 s on 16 vCPUs (AMD EPYC).", "r²SCAN single point with independent-particle optics (20 atoms, 75 k-points, 129 bands, k·p interpolation between the k-points): 56 s on 4 vCPUs (Intel Xeon).", "r²SCAN single point with independent-particle optics (20 atoms, 75 k-points, 1 k-point for the optics, 35 empty bands): 27 s on 4 vCPUs (Intel Xeon).", "Together these used 10 vCPU-minutes."]}}